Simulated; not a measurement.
{"property": "migration barrier of a dopant or an impurity", "host": "NiSi2", "host_structure": "fluorite-type", "guest": "N", "defect": "interstitial N", "definition": "The highest point of the lowest path that was found on which the guest can travel without end in at least one direction, counted from the defect's lowest form (a form is a relaxed local minimum). As for diffusion in equilibrium, the path needn't pass through that form, though a guest that starts there has to get out of it first. The guest may take a host atom's site while that atom stays beside it (within 3.3 Å for the lowest form, unless the path has a lower one, and about 4.7 Å on the way). It leaves out the energy to form the defect, and any trapping at others.", "method": "Plane-wave PAW DFT in our DFT code, on the host's r²SCAN lattice, with the supercell fixed and all atoms free. Forms were relaxed from many starts and joined by climbing-image elastic bands, in r²SCAN at 420 eV, in 96 sites with 2×2×2 k-points. In all it took 35 relaxations and 23 bands in r²SCAN. r²SCAN's barrier is from single points on the deciding structures, at 520 eV with 4×4×4 k-points. It has no spin polarisation. There is no zero-point, thermal, spin–orbit or added dispersion term.", "known_errors": "r²SCAN missed 13 measured barriers of H, C, N and O in elemental metals by 0.18 eV on average (at worst 0.60 too high). No compound was checked. The search can miss a lower form or path. A second one, with other random starts and twice the effort, moved 3 of 97 barriers by over 0.1 eV. VASP, on the same structures, came within 0.02 eV of 18 r²SCAN barriers of closed-shell defects in hosts with a gap, on average, and 0.11 at worst.", "doubts": ["Some of these results are doubtful; see the notes after them."], "migration_barrier_eV": {"r2SCAN": 0.43}, "r2SCAN_barrier_is_for_travel": "in all three dimensions", "directions": {"about": "These are r²SCAN's as relaxed, and those by extent count from form A. Directions and planes are in the conventional cell, and stand for their equivalents, which together may span more dimensions than one path does. All but the lowest had a lighter search, and so are upper bounds.", "r2SCAN_barriers_by_extent_of_travel_eV": {"in all three dimensions": 0.29}}, "path": {"about": "Structures and energies here are r²SCAN's as relaxed, before the final single points, and energies count from form A. A letter stands for all of a form's copies by symmetry, and a hop may be taken either way. Up to five of the lowest forms are listed, with those on the path. Other atoms than those named may lie well off their sites.", "forms": {"A": {"r2SCAN_energy_eV": 0.0, "is": "N between the sites. Nearest to the guest are 2 Si at 1.67 Å and 1 Ni at 1.85 Å."}, "B": {"r2SCAN_energy_eV": 0.16, "is": "N between the sites. Nearest to the guest are 3 Si at 1.72 to 1.90 Å and 1 Ni at 1.91 Å."}, "C": {"r2SCAN_energy_eV": 4.34, "is": "N between the sites, with a displaced Si atom 3.0 Å from it. Nearest to the guest are 1 Si at 1.70 Å and 2 Ni at 2.04 Å."}}, "hops": [{"hop": 1, "between": ["A", "A"], "largest_moves": "N by 0.8 Å, Si by 0.7 Å and Si by 0.7 Å", "r2SCAN_energies_along_it_eV": [0.0, 0.15, 0.29, 0.15, 0.0], "is_the_highest": true}, {"hop": 2, "between": ["A", "A"], "largest_moves": "N by 1.5 Å", "r2SCAN_energies_along_it_eV": [0.0, 0.17, 0.16, 0.17, 0.07, 0.0]}], "a_sequence_of_hops_that_repeats": [1, 2], "at_the_highest_saddle": "Nearest to the guest are 2 Si at 1.65 Å and 2 Ni at 2.08 Å."}, "r2SCAN_as_relaxed_by_sites_in_the_supercell_eV": {"96": 0.29}, "structures": {"about": "The cells are the host's r²SCAN ones. The atoms are those within 4.5 Å of the guest, in Å from it, as r²SCAN relaxed them. The saddle needn't lie beside the lowest form.", "space_group": "Fm-3m (225)", "conventional_cell_ang": [[5.386, 0.0, 0.0], [0.0, 5.386, 0.0], [0.0, 0.0, 5.386]], "supercell_ang": [[0.0, 0.0, 10.772], [10.772, 0.0, 0.0], [0.0, 10.772, 0.0]], "lowest_form": ["N 0.00 0.00 0.00", "Si 0.56 0.51 1.49", "Si 0.56 0.51 -1.49", "Ni -1.28 -1.33 0.00", "Ni 1.89 1.83 0.00", "Si -2.44 0.18 1.37", "Si -2.44 0.18 -1.38", "Si 0.24 -2.50 1.37", "Si 0.24 -2.50 -1.37", "Ni -1.04 1.58 2.69", "Ni -1.04 1.58 -2.70", "Si 0.35 3.00 1.34", "Si 0.35 3.00 -1.35", "Ni 1.64 -1.10 2.68", "Ni 1.64 -1.10 -2.69", "Si 3.06 0.29 1.34", "Si 3.06 0.29 -1.35", "Si -2.47 -2.53 1.42", "Si -2.47 -2.53 -1.43", "Si -2.37 2.93 1.34", "Si -2.37 2.93 -1.34", "Ni -3.73 1.59 0.00", "Si 2.99 -2.43 1.33", "Si 0.29 0.23 4.06", "Si 2.99 -2.43 -1.34", "Si 0.29 0.23 -4.06", "Ni 1.65 -3.80 0.00", "Ni -1.03 4.30 0.00", "Ni 4.36 -1.09 0.00"], "highest_saddle": ["N 0.00 0.00 0.00", "Si 0.30 -0.04 -1.62", "Si 0.04 -0.30 1.62", "Ni -1.30 -1.62 0.03", "Ni 1.62 1.30 -0.03", "Si -2.56 -0.20 -1.37", "Si 0.20 2.56 1.37", "Si -2.59 -0.20 1.39", "Si 0.20 2.59 -1.39", "Si 2.89 -0.15 1.35", "Si 0.15 -2.89 -1.35", "Ni -1.18 1.18 2.74", "Ni -1.18 1.18 -2.74", "Si 0.15 -2.91 1.35", "Si 2.91 -0.15 -1.35", "Ni 1.52 -1.52 -2.70", "Ni 1.52 -1.52 2.70", "Si -2.52 2.51 -1.35", "Si -2.51 2.52 1.35", "Ni -1.17 3.87 -0.01", "Ni -3.87 1.17 0.01", "Si 2.89 2.55 1.38", "Si -2.55 -2.89 -1.38", "Si 0.17 -0.18 -4.11", "Si 0.18 -0.17 4.11", "Si -2.57 -2.91 1.39", "Si 2.91 2.57 -1.39", "Si 2.87 -2.87 -1.35", "Si 2.87 -2.87 1.35", "Ni 1.53 -4.22 0.01", "Ni 4.22 -1.53 -0.01"]}, "notes_on_the_results": {"doubts": ["The final single points moved r²SCAN's barrier by +0.14 eV, so it depends on the k-points, or on which electronic state a run finds."]}, "warnings_in_any_run_including_those_set_aside": {"cutoff_below_recommended": "The cutoff of 420 eV is below the recommended 500 eV.", "neb_end_point": "The last end point is at least 0.144 eV higher than another geometry on the same side of the energy maximum, so the barrier from this end point is underestimated."}, "run_times": ["a stretch of the search, which is many r²SCAN relaxations and elastic bands, in our DFT code, 2 runs (97 atoms): 5,461 to 6,395 s each on 16 vCPUs (AMD EPYC).", "r²SCAN single point, at the higher cutoff and on the finer mesh, in our DFT code, 4 runs (97 atoms): 226 to 299 s each on 16 vCPUs (AMD EPYC)."]}